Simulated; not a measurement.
{"series": "The resistance of grain boundaries in Ag (fcc): the misorientation of the (111) twin, on other planes through [1-10]", "what_changes": "the plane's inclination to (111). A member keeps its usual name, which may be another description of the same boundary.", "about": "These values are gathered from the members' own records, and the series may have further members that aren't given here. A pair of members is compared in the methods that have both. The methods disagree on it if two put it in opposite orders, each by more than any stated margin, and it's otherwise too close to tell if one is within that margin. Signs are counted likewise. A percentage is null where the mean size is within the margin. Agreement between methods doesn't show that they're right.", "quantities": [{"quantity": "the specific resistance at 300 K, in fΩ m²", "methods_and_checks": ["Landauer transmission from plane-wave DFT, in r²SCAN, PBEsol and LAK (the meta-GGA of Lebeda, Aschebrock and Kümmel), across one flat, ordered boundary that r²SCAN relaxed from potentials' proposals. The resistance leaves out the perfect crystals' ballistic one. This method missed its lab check. As a share of what measured polycrystals show for each boundary crossed, which is itself uncertain by up to twofold, the median resistance of clean coincidence boundaries was about 90% in Al, 20% in Cu and 20% in Ni. Against less certain measurements it was about 50% in Au and 80% in Mo. Aluminium's coherent twin resisted 9 times as much as in its one measurement, in each of two programs. Earlier studies by this method missed too, as real boundaries in bulk metals resisted more than the calculated ones."], "members": [{"member": "Σ3 (111)[1-10] symmetric tilt boundary, at 0.0°", "r²SCAN": 0.0111, "PBEsol": 0.0145, "LAK": 0.00887}, {"member": "Σ3 (441)/(225)[1-10] asymmetric tilt boundary, at 25.2°", "r²SCAN": 0.0876, "PBEsol": 0.0945, "LAK": 0.0868}, {"member": "Σ3 (771)/(113)[1-10] asymmetric tilt boundary, at 29.5°", "r²SCAN": 0.0885, "PBEsol": 0.0956, "LAK": 0.0877}, {"member": "Σ3 (110)/(114)[1-10] asymmetric tilt boundary, at 35.3°", "r²SCAN": 0.0935, "PBEsol": 0.101, "LAK": 0.0908}, {"member": "Σ3 (55-1)/(117)[1-10] asymmetric tilt boundary, at 43.3°", "note": "Few or none of the search's random starts led straight to this form, so a lower one may well exist.", "r²SCAN": 0.105, "PBEsol": 0.113, "LAK": 0.0998}, {"member": "Σ3 (22-1)/(001)[1-10] asymmetric tilt boundary, at 54.7°", "r²SCAN": 0.124, "PBEsol": 0.134, "LAK": 0.118}, {"member": "Σ3 (77-5)/(-1 -1 11)[1-10] asymmetric tilt boundary, at 62.1°", "note": "The bicrystal in which it was searched was distorted even in its grains' middles, so thicker grains may have another form.", "r²SCAN": 0.114, "PBEsol": 0.125, "LAK": 0.108}, {"member": "Σ3 (11-1)/(-1-15)[1-10] asymmetric tilt boundary, at 70.5°", "note": "Few or none of the search's random starts led straight to this form, so a lower one may well exist. A lower candidate was set aside, since its grains had distorted to their middles or its relaxation hadn't ended. The bicrystal in which it was searched was distorted even in its grains' middles, so thicker grains may have another form. Most of that bicrystal's atoms fit neither grain, so this is a wide layer, whose form may depend on the cell.", "r²SCAN": 0.146, "PBEsol": 0.162, "LAK": 0.137}, {"member": "Σ3 (55-7)/(-1-13)[1-10] asymmetric tilt boundary, at 80.0°", "note": "The bicrystal in which it was searched was distorted even in its grains' middles, so thicker grains may have another form.", "r²SCAN": 0.0986, "PBEsol": 0.11, "LAK": 0.0954}, {"member": "Σ3 (112)[1-10] symmetric tilt boundary, at 90.0°", "note": "Few or none of the search's random starts led straight to this form, so a lower one may well exist. A lower candidate was set aside, since its grains had distorted to their middles or its relaxation hadn't ended.", "r²SCAN": 0.0929, "PBEsol": 0.102, "LAK": 0.0901}], "agreement": {"margin": 0.02, "all methods": {"on_each_member's_sign": {"agree": 9, "disagree": 0, "too_close_to_tell": 1}, "on_each_pair's_order": {"agree": 23, "disagree": 0, "too_close_to_tell": 22}}, "PBEsol against r²SCAN": {"on_each_member's_sign": {"agree": 9, "disagree": 0, "too_close_to_tell": 1}, "on_each_pair's_order": {"agree": 26, "disagree": 0, "too_close_to_tell": 19}, "mean_difference": 0.00904, "mean_absolute_difference_as_percent_of_the_mean_size": 9.4, "mean_absolute_difference_in_changes_between_members_as_percent_of_their_mean_size": 10.6}, "LAK against r²SCAN": {"on_each_member's_sign": {"agree": 9, "disagree": 0, "too_close_to_tell": 1}, "on_each_pair's_order": {"agree": 23, "disagree": 0, "too_close_to_tell": 22}, "mean_difference": -0.00387, "mean_absolute_difference_as_percent_of_the_mean_size": 4.0, "mean_absolute_difference_in_changes_between_members_as_percent_of_their_mean_size": 8.4}}}]}